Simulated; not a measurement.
{"formula": "SrZnOS", "space_group": "Cmcm", "property": "band gap", "method": {"name": "HSE06, without phonons or spin–orbit coupling, but for the values that name the coupling", "program": "dft", "known_error": "In our tests on 150 semiconductors to which it gave 1 to 4 eV, HSE06 missed the measured gap by 0.3 eV on average, and was up to about 1 eV too narrow in ionic ones."}, "values": {"band_gap_eV": 3.63, "gap_type": "direct", "valence_top_at": "Γ", "conduction_bottom_at": "Γ", "least_direct_gap_eV": 3.63, "band_gap_with_spin_orbit_eV": 3.63}, "structure": {"cell": {"a": 3.827, "b": 12.439, "c": 5.908}, "sites": [["Sr", "4c", 0, 0.3972, 0.25], ["Zn", "4c", 0, 0.1043, 0.25], ["O", "4a", 0, 0, 0], ["S", "4c", 0, 0.7033, 0.25]], "relaxed_in": "r²SCAN", "starting_structure": "a calculated one from the Open Quantum Materials Database"}, "ground_state": {"method": "r²SCAN", "program": "dft", "energy_above_hull_meV_per_atom": 26, "band_gap_eV": 2.99, "magnetic_order": "none"}, "notes_on_the_results": {"notes": ["Spin–orbit coupling doesn't change the gap in r²SCAN on this structure, and so is taken not to change HSE06's.", "The remaining notes are on the crystal's structure and ground state.", "The crystal lies 26 meV per atom above another structure of this formula, one from OQMD in space group P6_3mc."]}, "run_times": {"this_property": ["HSE06 single point (8 atoms, 72 k-points): 13 s on 16 vCPUs (Intel Xeon).", "r²SCAN+SOC single point with band energies (8 atoms, 72 k-points, with a search for the band edges over many further k-points): 12 s on 16 vCPUs (Intel Xeon).", "Together these used 6.7 vCPU-minutes.", "Of these, the runs added for a study of the band edges with spin–orbit coupling (methods run: r²SCAN+SOC) used 3.2 vCPU-minutes.", "A calculation may also rest on runs that weren't added for it."]}}